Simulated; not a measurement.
{"formula": "BaS", "space_group": "Fm-3m", "property": "the elastic constants, and the bulk, shear and Young's moduli, in a hybrid", "method": {"name": "small strains in a hybrid, starting from the crystal as relaxed in r²SCAN0", "program": "dft", "run_in": "r²SCAN0", "as_run": ["The DFT code strained the relaxed crystal in r²SCAN0. Its stresses are corrected for a coarse k-mesh by runs of r²SCAN."], "in_general": "The crystal is strained slightly along each independent direction, in the hybrid that relaxed it and its own magnetic order. Each cell's atoms are relaxed on a coarse k-mesh, and r²SCAN's change of stress on a fine one corrects for that, except in a magnetic or correlated insulator, or where a strain nearly closes r²SCAN's gap. The moduli are Hill's means at 0 K. The DFT code relaxes the crystal and each strained cell's atoms, and gives the stresses. Our own scripts combine them and fit the constants."}, "notes": ["The DFT code strained the relaxed crystal in r²SCAN0. Its stresses are corrected for a coarse k-mesh by runs of r²SCAN."], "values": {"bulk_modulus_in_GPa": 46, "shear_modulus_in_GPa": 27, "Young's_modulus_in_GPa": 68}, "structure": {"cell": {"a": 6.41}, "sites": [["Ba", "4a", 0, 0, 0], ["S", "4b", 0.5, 0.5, 0.5]], "relaxed_in": "r²SCAN0", "starting_structure": "a measured one from the Crystallography Open Database"}, "notes_on_the_results": {"notes": ["Elastic constants in GPa (atoms relaxed under strains of about 1%): C₁₁ = 102, C₁₂ = 18.2, C₄₄ = 19.8.", "A polycrystal, by Hill's mean: bulk modulus 46.1 GPa, shear modulus 26.9 GPa, Young's modulus 67.6 GPa, Poisson's ratio 0.26.", "Held at the hybrid's lattice and not its own, and with its atoms relaxed, r²SCAN gives a bulk modulus of 46.0 GPa and a shear modulus of 26.2 GPa."]}, "run_times": {"this_calculation": ["r²SCAN relaxation in a fixed cell for the elastic constants, 3 runs (2 atoms, 7×7×7 k-mesh, 1 step): 2 to 4 s each on 4 vCPUs (AMD EPYC), summing to 9 s.", "r²SCAN0 relaxation in a fixed cell for the elastic constants, 2 runs (2 atoms, 4×4×4 k-mesh, 1 step): 7 to 17 s each on 16 vCPUs (AMD EPYC).", "r²SCAN single point for the elastic constants, 4 runs (2 atoms): from 1 s (4×4×4 k-mesh) to 2 s (7×7×7 k-mesh) on 4 vCPUs (AMD EPYC), summing to 6 s.", "Together these used 7.4 vCPU-minutes."]}}